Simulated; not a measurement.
{"formula": "Li2Sr2Nb4O13", "space_group": "I4/mmm", "property": "relaxed structure and formation energy", "method": {"name": "r²SCAN", "program": "dft", "known_error": "On oxides and halides in our tests, it missed measured formation enthalpies by 0.07 eV per atom and volumes by 1% on average. Its competing phases and elements may have used any of our builds. Put on one zero, their energies agreed within 0.13 meV per atom in nine of ten, but about one magnetic run in fifty ended in another state."}, "notes": ["A learned potential took the relaxation's first steps, and DFT finished it. No distortion of lower symmetry was looked for, except any that an order of spins or orbitals brings, so the crystal may be unstable against one.", "The hull is built from a list of measured and predicted phases of these elements, in the same method. Most of those were relaxed by a learned potential and then loosely by DFT, which in a few left the potential's cell as it was.", "In our tests the cohesive energies of 22 transition metals missed by 0.4 eV per atom on average, and a compound carries its elements' errors in proportion.", "A label such as Nb1 counts that element's sites, in the structure's order.", "The formation energy is relative to bcc Li, fcc Sr (ferromagnetic in r²SCAN, unlike the real metal; the moments lower that metal by about 8 meV per Sr atom), bcc Nb and O₂ molecules.", "Our list of phases has no other structure of this formula, so none was compared.", "The relaxed crystal is itself among the listed phases, one from the Materials Project.", "The gap in r²SCAN is typically 20 to 30% too narrow, by our tests."], "values": {"formation_energy_eV_per_atom": -2.992, "energy_above_hull_meV_per_atom": 24, "cohesive_energy_eV_per_atom": 6.3, "band_gap_eV": 1.99, "gap_is_direct": false, "least_direct_gap_eV": 2.57, "density_g_per_cm3": 4.82, "volume_Å3_per_atom": 12.62, "magnetic_order": "none", "dimensions_of_bonding": 3, "is_polar": false, "nearest_neighbours_Å": {"Nb–O": 1.87, "Li–O": 2.05, "Sr–O": 2.7}, "neighbours": {"Li": "6 O (4 at 2.05 and 2 at 2.61 Å)", "Sr": "12 O (4 at 2.70, 4 at 2.75 and 4 at 2.79 Å) [SrO₁₂ cuboctahedron]", "Nb1 and Nb2": "6 O at 1.87 to 2.10 Å [NbO₆ octahedron, uneven bonds, angles 84 to 96°]", "O1": "2 Nb at 1.91 Å (180° apart)", "O2": "2 Nb at 2.07 and 2.10 Å (180° apart) and 4 Sr at 2.79 Å", "O3": "1 Nb at 1.87 Å and 4 Li at 2.05 Å", "O4": "2 Nb at 1.99 Å (167° apart) and 2 Sr at 2.70 Å", "O5": "2 Nb at 1.98 Å (169° apart), 1 Li at 2.61 Å and 2 Sr at 2.75 Å"}, "shortest_distances_of_other_pairs_Å": {"Li–Li": 2.79, "Li–Nb": 3.12, "Sr–Nb": 3.47, "Nb–Nb": 3.82, "Sr–Sr": 3.95}, "lowest_mixture_of_other_formulas": [{"formula": "SrNb2O6", "space_group": "P2_1/c", "share_of_atoms": 0.571, "formation_energy_eV_per_atom": -3.131, "structure_is_from": "the Materials Project"}, {"formula": "Li3NbO4", "space_group": "I-43m", "share_of_atoms": 0.254, "formation_energy_eV_per_atom": -2.628, "structure_is_from": "the Materials Project"}, {"formula": "Sr2Nb2O7", "space_group": "Cmc2_1", "share_of_atoms": 0.175, "formation_energy_eV_per_atom": -3.201, "structure_is_from": "the Materials Project"}], "energy_above_that_mixture_meV_per_atom": 24}, "structure": {"cell": {"a": 3.947, "c": 34.02}, "sites": [["Li", "4d", 0, 0.5, 0.25], ["Sr", "4e", 0, 0, 0.3831], ["Nb", "4e", 0, 0, 0.0562], ["Nb", "4e", 0, 0, 0.1789], ["O", "2a", 0, 0, 0], ["O", "4e", 0, 0, 0.117], ["O", "4e", 0, 0, 0.2338], ["O", "8g", 0, 0.5, 0.0626], ["O", "8g", 0, 0.5, 0.1732]], "relaxed_in": "r²SCAN", "before_relaxation": {"source": "a calculated one from the Materials Project", "space_group": "I4/mmm", "cell": {"a": 4.005, "c": 34.518}, "sites": [["Li", "4d", 0, 0.5, 0.25], ["Sr", "4e", 0, 0, 0.3835], ["Nb", "4e", 0, 0, 0.0562], ["Nb", "4e", 0, 0, 0.1788], ["O", "2a", 0, 0, 0], ["O", "4e", 0, 0, 0.1169], ["O", "4e", 0, 0, 0.2338], ["O", "8g", 0, 0.5, 0.0624], ["O", "8g", 0, 0.5, 0.1732]]}}, "notes_on_the_results": {"notes": ["Through its 6 O, Li shares edges with 4 Li and 4 Nb, and corners with 4 Li (Li–O–Li 149°) and 4 Sr. Through its 12 O, Sr shares faces with 4 Sr and 8 Nb, and corners with 4 Li and 4 Sr. Through its 6 O, Nb1 shares faces with 4 Sr, and corners with 6 Nb (Nb–O–Nb 167 to 180°). Through its 6 O, Nb2 shares faces with 4 Sr, edges with 4 Li, and corners with 5 Nb (Nb–O–Nb 169 to 180°).", "No moments survive from a start with parallel spins.", "The band gap is indirect, from the zone-boundary point k = (0.5, 0.5, 0) to Γ. The least direct gap lies at Γ. Here k is in the reciprocal axes of the conventional cell."]}, "run_times": {"relaxation_and_ground_state": ["The learned potential PET-MAD, first guess at the structure, which DFT may not use (21 atoms): 15 s on 4 vCPUs (AMD EPYC).", "r²SCAN single point, 2 runs (21 atoms): 10 s (200 k-points) and 17 s (49 k-points, spin-polarised) on 4 vCPUs.", "r²SCAN relaxation (21 atoms, 49 k-points, 6 steps): 20 s on 4 vCPUs (Intel Xeon).", "r²SCAN single point with band energies (21 atoms, 49 k-points, bands at 44 k-points): 11 s on 16 vCPUs (Intel Xeon).", "r²SCAN single point with band energies (21 atoms, 49 k-points, bands at 11 k-points): 16 s on 4 vCPUs (Intel Xeon).", "Together these used 8.1 vCPU-minutes."]}}